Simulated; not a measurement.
{"material": "amorphous Si₆₅P₁₇B₁₃Y₅ oxide", "family": "silicate glasses and oxynitrides", "design": {"base": "Si", "second": "P", "second_percent": 17, "third": "B", "third_percent": 13, "fourth": "Y", "fourth_percent": 5, "nitrogen": 0}, "nominal_atomic_percent": {"B": 4.34, "O": 66.61, "P": 5.68, "Si": 21.7, "Y": 1.67}, "method": "One cell of this glass, which learned potentials quenched from the melt and DFT then relaxed. One cell's values scatter about the glass's. Springs kept the hot anions from pairing. So fast a quench leaves more disorder than a real glass has, and the composition may really crystallise or unmix. VASP then calculated the cells in r²SCAN+rVV10 at one k-point, without spin. A cell counts as relaxed if no force is over 0.15 eV/Å. A learned potential proposes how the ions follow a strain or a field, and directions in which it slides are pinned. That can leave one cell's modulus a fifth too high. The moduli are Voigt's averages, an upper bound. Neighbours are counted within 1.32 times the cation's usual distance to its three nearest anions, and their means are over the cations. The mean bond length averages each kind of bond's median. The formation energy is from the elements' crystals and molecules, whose runs had their own cutoff and k-meshes, with no correction. The electrons' responses are plain r²SCAN's. The spectrum is of independent electrons on a finer mesh, with the empty bands raised by HSE06's shift. Tauc's line is fitted where α is 30,000 to 200,000 per cm, and no gap is given where it ends well below the cells' lowest transitions. The index is at 633 nm, from ε∞ in a finite field, with that spectrum's dispersion.", "check_against_measurements": {"summary": "Against measurements on dense films and bulk glasses of oxides and oxynitrides, this method's mean error, and its root-mean-square error in a change, were: density 1% low and 5% (45 cases); Young's modulus 18% low and 21% (29 cases); index 1% high and 3% (34 cases); dielectric constant κ 3% low and 37% (76 cases); Tauc gap 13% low and 23% (31 cases, and 1 with no value). Over amorphous materials of all sorts, they were 1% high and 2% for 50 bond lengths, and 1% high and 13% for 53 coordination numbers. No formation energy or thermal conductivity was compared.", "properties": {"density": {"bar": "met", "least_change_taken_as_resolved": "12%"}, "Young's modulus": {"bar": "missed, with an error in a change of 21% (23% among films), against a bar of 11% and 64% for predicting no change", "least_change_taken_as_resolved": "26%"}, "refractive index": {"bar": "missed, with an error in a change of 4.1% among films, against a bar of 3.5% and 19% for predicting no change", "least_change_taken_as_resolved": "7%"}, "dielectric constant κ": {"bar": "missed, with an error in a change of 37% (45% among films), against a bar of 15% and 90% for predicting no change", "least_change_taken_as_resolved": "57%"}, "Tauc gap": {"bar": "missed, with an error in a change of 23%, against a bar of 9% and 39% for predicting no change", "least_change_taken_as_resolved": "26%"}, "mean bond length": {"bar": "missed, with an error in a change of 2.7% among films, against a bar of 2% and 22% for predicting no change", "least_change_taken_as_resolved": "4%"}, "mean coordination number": {"bar": "missed, with an error in a change of 13% (15% among films), against a bar of 10% and 69% for predicting no change", "least_change_taken_as_resolved": "17%"}}}, "atoms_in_the_cell": {"B": 4, "O": 68, "P": 6, "Si": 22, "Y": 2}, "density_g_per_cm3": 2.411, "youngs_modulus_gpa": 65.084, "mean_coordination": 4.0, "mean_bond_length_angstrom": 1.63, "formation_energy_ev_per_atom": -2.835, "static_dielectric_constant": 4.485, "refractive_index": 1.502, "tauc_gap_ev": 6.858, "bulk_modulus_gpa": 36.527, "shear_modulus_gpa": 27.05, "electronic_dielectric_constant": 2.229, "hse06_gap_between_levels_at_gamma_ev": 6.342, "failures": [], "structure_from_the_learned_potential": {"cubic_cell_side_angstrom": 11.327, "positions_angstrom": {"B": [[4.237, 6.322, 0.412], [6.47, 5.863, 0.654], [3.4, 0.056, 4.368], [7.569, 2.296, 7.714]], "O": [[1.246, 8.18, 8.965], [3.756, 5.007, 0.256], [8.381, 1.312, 7.252], [9.98, 2.954, 2.979], [0.763, 0.672, 6.153], [8.455, 2.939, 0.903], [7.935, 3.592, 7.459], [3.491, 0.383, 0.247], [5.342, 4.627, 4.044], [8.484, 1.336, 10.317], [6.047, 2.239, 5.123], [10.351, 5.595, 11.255], [0.713, 2.761, 1.278], [6.39, 6.218, 2.072], [9.613, 4.992, 8.808], [4.56, 2.659, 11.149], [10.444, 9.968, 11.269], [7.956, 9.486, 10.427], [6.186, 8.328, 8.873], [5.091, 0.389, 6.833], [1.347, 7.107, 11.19], [0.168, 6.56, 4.732], [9.369, 0.671, 1.288], [3.949, 1.241, 9.019], [5.455, 6.611, 11.218], [2.668, 5.599, 4.473], [9.077, 5.267, 2.106], [11.217, 3.41, 10.255], [9.733, 10.848, 5.956], [5.993, 10.937, 9.265], [7.257, 6.24, 4.574], [2.918, 1.339, 4.936], [7.711, 6.046, 11.324], [9.904, 5.149, 6.245], [1.415, 3.102, 6.046], [6.132, 4.38, 0.524], [0.071, 1.035, 10.924], [3.594, 7.228, 1.159], [6.673, 8.211, 6.085], [2.663, 7.849, 5.537], [2.082, 2.414, 10.491], [0.777, 4.452, 3.194], [7.216, 11.185, 5.428], [1.333, 6.848, 2.453], [0.826, 5.689, 9.291], [4.874, 0.102, 4.182], [3.06, 10.347, 5.236], [3.166, 6.709, 9.447], [4.372, 6.159, 6.586], [10.012, 8.112, 9.557], [9.363, 7.809, 0.816], [2.013, 9.225, 1.209], [7.993, 10.072, 7.82], [0.669, 9.4, 5.983], [7.483, 3.442, 3.321], [2.929, 11.2, 2.927], [9.083, 7.522, 5.481], [0.779, 1.853, 3.894], [7.694, 6.136, 7.114], [5.113, 4.474, 9.484], [0.445, 11.184, 1.898], [4.769, 7.095, 4.072], [11.032, 10.12, 8.086], [6.372, 2.084, 8.32], [5.044, 2.46, 2.661], [6.935, 0.884, 1.013], [1.31, 9.304, 3.609], [10.875, 7.401, 7.251]], "P": [[8.221, 1.435, 0.43], [7.595, 7.127, 5.805], [4.941, 4.14, 10.931], [1.507, 1.833, 5.339], [1.724, 6.909, 9.702], [0.688, 2.418, 11.107]], "Si": [[8.694, 3.693, 2.336], [8.292, 11.135, 6.641], [9.093, 6.197, 0.764], [0.234, 3.004, 2.898], [9.355, 8.838, 10.866], [1.98, 9.201, 5.082], [3.513, 1.545, 10.525], [1.271, 5.87, 3.755], [5.935, 3.157, 3.769], [5.805, 0.656, 5.407], [11.057, 8.521, 8.396], [1.692, 10.281, 2.397], [5.376, 0.802, 8.368], [8.802, 4.903, 7.405], [11.214, 10.677, 6.539], [7.006, 9.66, 9.074], [10.708, 11.324, 0.707], [3.696, 6.63, 5.236], [10.787, 4.966, 9.875], [2.05, 7.617, 1.258], [10.421, 6.656, 5.897], [5.921, 6.067, 3.592]], "Y": [[4.949, 0.597, 1.863], [5.252, 6.505, 8.48]]}}, "structure_relaxed_by_dft": {"cubic_cell_side_angstrom": 11.331, "positions_angstrom": {"B": [[4.244, 6.334, 0.409], [6.487, 5.87, 0.658], [3.398, 0.061, 4.372], [7.566, 2.298, 7.745]], "O": [[1.237, 8.179, 8.969], [3.768, 5.012, 0.244], [8.368, 1.312, 7.263], [9.985, 2.953, 2.982], [0.765, 0.677, 6.144], [8.487, 2.949, 0.878], [7.942, 3.596, 7.497], [3.497, 0.39, 0.263], [5.335, 4.617, 4.014], [8.465, 1.333, 10.307], [6.047, 2.24, 5.113], [10.376, 5.608, 11.275], [0.706, 2.749, 1.275], [6.416, 6.227, 2.078], [9.616, 5.018, 8.832], [4.562, 2.67, 11.135], [10.451, 9.969, 11.265], [7.951, 9.498, 10.44], [6.201, 8.322, 8.873], [5.097, 0.403, 6.838], [1.357, 7.117, 11.192], [0.172, 6.549, 4.738], [9.369, 0.681, 1.264], [3.938, 1.233, 9.03], [5.469, 6.626, 11.23], [2.673, 5.595, 4.468], [9.081, 5.266, 2.113], [11.226, 3.417, 10.271], [9.737, 10.851, 5.967], [5.984, 10.932, 9.265], [7.238, 6.219, 4.596], [2.919, 1.342, 4.944], [7.728, 6.033, 11.326], [9.912, 5.137, 6.267], [1.423, 3.107, 6.031], [6.131, 4.383, 0.535], [0.071, 1.035, 10.917], [3.592, 7.226, 1.164], [6.702, 8.224, 6.076], [2.66, 7.849, 5.524], [2.082, 2.412, 10.51], [0.779, 4.451, 3.181], [7.217, 11.188, 5.431], [1.331, 6.856, 2.46], [0.834, 5.694, 9.304], [4.875, 0.092, 4.189], [3.052, 10.353, 5.237], [3.166, 6.719, 9.452], [4.39, 6.166, 6.574], [10.003, 8.113, 9.557], [9.36, 7.816, 0.816], [2.008, 9.232, 1.216], [8.0, 10.075, 7.828], [0.671, 9.407, 5.998], [7.469, 3.418, 3.284], [2.922, 11.213, 2.93], [9.087, 7.492, 5.463], [0.79, 1.849, 3.891], [7.704, 6.14, 7.113], [5.145, 4.49, 9.492], [0.44, 11.195, 1.889], [4.769, 7.097, 4.062], [11.04, 10.132, 8.098], [6.366, 2.086, 8.35], [5.019, 2.426, 2.658], [6.937, 0.925, 1.018], [1.293, 9.323, 3.616], [10.869, 7.408, 7.252]], "P": [[8.222, 1.449, 0.417], [7.601, 7.121, 5.804], [4.953, 4.143, 10.932], [1.509, 1.836, 5.333], [1.725, 6.917, 9.707], [0.685, 2.417, 11.11]], "Si": [[8.701, 3.687, 2.326], [8.294, 11.14, 6.648], [9.107, 6.2, 0.772], [0.237, 2.999, 2.895], [9.353, 8.843, 10.869], [1.973, 9.204, 5.087], [3.513, 1.548, 10.539], [1.27, 5.864, 3.753], [5.924, 3.141, 3.747], [5.808, 0.659, 5.407], [11.052, 8.528, 8.4], [1.685, 10.295, 2.398], [5.369, 0.804, 8.379], [8.807, 4.906, 7.429], [11.221, 10.689, 6.548], [7.01, 9.663, 9.081], [10.708, 11.329, 0.694], [3.696, 6.631, 5.228], [10.798, 4.973, 9.892], [2.048, 7.624, 1.262], [10.428, 6.644, 5.904], [5.922, 6.062, 3.588]], "Y": [[4.963, 0.551, 1.867], [5.245, 6.511, 8.476]]}}, "run_times": ["melt and quench on the learned potential PET-MAD-S 1.6 (with VASP's single points, to correct its pressure), 6 runs (101 to 102 atoms): 3,636 to 6,829 s each on 4 vCPUs (AMD EPYC, Intel Xeon).", "r²SCAN+rVV10 relaxation in VASP, 6 runs (101 to 102 atoms): 235 to 1,285 s each on 16 vCPUs (AMD EPYC, Intel Xeon).", "r²SCAN response to a field in VASP, 4 runs (101 to 102 atoms): 732 to 1,963 s each on 16 vCPUs (AMD EPYC, Intel Xeon).", "r²SCAN response to a field in VASP (again, by damped steps, as the Born charges had missed their sum rule), 2 runs (102 atoms): 2,351 to 2,822 s each on 16 vCPUs (AMD EPYC).", "r²SCAN+rVV10 force constants in VASP, 4 runs (101 to 102 atoms): 460 to 791 s each on 16 vCPUs (AMD EPYC, Intel Xeon).", "r²SCAN+rVV10 elastic constants in VASP, 6 runs (101 to 102 atoms): 690 to 1,268 s each on 16 vCPUs (AMD EPYC, Intel Xeon).", "HSE06 levels in VASP, 4 runs (101 to 102 atoms): 195 to 439 s each on 16 vCPUs (AMD EPYC).", "r²SCAN optical spectrum in VASP, 4 runs (101 to 102 atoms): 349 to 876 s each on 16 vCPUs (AMD EPYC, Intel Xeon)."]}